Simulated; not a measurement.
{"formula": "IrPTe", "space_group": "P2_1/c", "property": "band gap", "method": {"name": "HSE06, without phonons or spin–orbit coupling, but for the values that name the coupling", "program": "dft", "known_error": "In our tests on nine compounds of Pd, Pt or Ir without moments, none an oxide, fluoride or chloride, HSE06 missed the measured gap by 0.3 eV on average, either way."}, "notes": ["In our tests on eight semiconductors of Ru or Ir, HSE06's gaps were 0.3 eV wider than measured on average, and r²SCAN's were the nearer in six.", "HSE06's band edges were sought on its k-mesh, at points where the ground state's bands lie at or near their edges, and where its own levels pointed to a narrower gap. So a place that symmetry doesn't fix is usually taken from those bands, and is only rough.", "The change that spin–orbit coupling makes to the gap is from HSE06 made self-consistent with it.", "Coordinates of k are in the reciprocal axes of the conventional cell."], "structure": {"cell": {"a": 6.308, "b": 6.062, "c": 6.247, "beta": 103.94}, "sites": [["Ir", "4e", 0.2237, 0.0234, 0.2417], ["P", "4e", 0.1307, 0.1266, 0.8649], ["Te", "4e", 0.3438, 0.6217, 0.158]], "relaxed_in": "r²SCAN", "starting_structure": "a calculated one from the Alexandria database"}, "values": {"band_gap_eV": 1.34, "gap_type": "indirect", "valence_top_at": "near k = (0.39, 0, −0.39)", "conduction_bottom_at": "zone-boundary point k = (0.5, 0.5, −0.5)", "least_direct_gap_eV": 1.71, "least_direct_gap_at": "zone-boundary point k = (0.5, 0.5, −0.5)", "band_gap_with_spin_orbit_eV": 1.24, "least_direct_gap_with_spin_orbit_eV": 1.55}, "ground_state": {"method": "r²SCAN", "program": "dft", "energy_above_hull_meV_per_atom": 0, "band_gap_eV": 0.88, "band_gap_with_spin_orbit_eV": 0.8, "magnetic_order": "none"}, "run_times": {"this_property": ["HSE06 single point with band energies, 2 runs (12 atoms): 14 s (3×3×3 k-mesh, bands at 2 k-points) and 29 s (72 k-points, bands at 7 k-points) on 16 vCPUs.", "HSE06 single point (12 atoms, 72 k-points): 22 s on 16 vCPUs (AMD EPYC).", "HSE06+SOC single point with band energies (12 atoms, 3×3×3 k-mesh, bands at 2 k-points): 1.7 min on 32 vCPUs (Intel Xeon).", "Together these used 72 vCPU-minutes."]}}